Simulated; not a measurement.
{"formula": "Mg2HgSe3", "space_group": "Cc", "property": "spontaneous polarisation and its reversal", "method": {"name": "r²SCAN+rVV10, with a search for a non-polar structure from which the Berry phase could be followed, at 0 K", "program": "The DFT code, with our own scripts for that search", "known_error": "The error of these figures isn't known, since our tests against measurement counted no such run."}, "notes": ["Of six far references that were found, DFT was given only the one that a learned potential, PET-OMat, chose after relaxing each itself. No value here is the potential's.", "References were sought only in the crystal's primitive cell. An antipolar order that needs a larger cell wasn't tried, and could lie far lower, even below the crystal.", "The search can miss a real ferroelectric, as in our tests it did NaNO₂, which reverses by turning its groups.", "The values leave out spin–orbit coupling.", "The remaining notes are on the crystal's structure and ground state.", "The gap in r²SCAN+rVV10 is typically 20 to 30% too narrow, by our tests."], "caution": "Some of these results are doubtful; see the notes after them.", "structure": {"cell": {"a": 7.337, "b": 12.709, "c": 7.361, "beta": 109.6}, "sites": [["Mg", "4a", 0, 0.0821, 0], ["Mg", "4a", 0.0043, 0.2491, 0.5003], ["Hg", "4a", 0.0036, 0.4137, -0.0001], ["Se", "4a", 0.3707, 0.0876, 0.116], ["Se", "4a", 0.3745, 0.2571, 0.6309], ["Se", "4a", 0.3896, 0.4161, 0.1309]], "relaxed_in": "r²SCAN+rVV10", "starting_structure": "a calculated one from the Alexandria database"}, "values": {"spontaneous_polarisation_μC_per_cm2": null, "switching_barrier_upper_bound_meV_per_atom": null, "polar_well_depth_upper_bound_meV_per_atom": null, "ideal_switching_field_upper_bound_MV_per_cm": null}, "ground_state": {"method": "r²SCAN+rVV10", "program": "dft", "energy_above_hull_meV_per_atom": 33, "magnetic_order": "none"}, "notes_on_the_results": {"notes": ["This run failed a check, so its figures are only in these notes, as calculated, and aren't given as values. The non-polar structure that was found is so distant that, without a firm path to it, it says little of the polar well.", "No polarisation or barrier is given. The reference is a non-polar structure halfway to the reversed crystal, but on the way to it the gap closes, or falls under 0.15 eV, in r²SCAN+rVV10 (whose gaps are usually too narrow). Each atom is taken straight to a nearby place of its kind in the reversed copy, so routes on which a group turns far, and most on which layers slide, aren't tried.", "Relaxed with its symmetry held, the reference has space group C2/c, and came out 264 meV per atom above the crystal.", "With its own axes and origin, it has a = 8.775 Å, b = 14.199 Å, c = 5.541 Å and beta = 107.69°, with Mg at 4e (0, 0.0772, 0.25), Mg at 4e (0, 0.7246, 0.25), Hg at 4e (0, 0.4125, 0.25), Se at 4e (0, 0.896, 0.25) and Se at 8f (0.1961, 0.3916, 0.681).", "The search found only far references, which take a large shear, or a shift of over 1.2 Å for some atom or 0.56 Å as a root mean square. A real crystal may well not switch by so long a route."]}, "run_times": {"this_property": ["The learned potential PET-OMat, screening of polarisation-switching paths (12 atoms, 6 paths): 23 s on 4 vCPUs (AMD EPYC).", "r²SCAN+rVV10 relaxation, 2 runs (12 atoms): 14 s (36 k-points, 4 steps) and 20 s (3×3×3 k-mesh, 14 steps) on 16 vCPUs (AMD EPYC).", "r²SCAN+rVV10 single point (12 atoms, 135 k-points): 10 s on 16 vCPUs (AMD EPYC).", "r²SCAN+rVV10 single point with band energies (12 atoms, 36 k-points, bands at 94 k-points): 17 s on 16 vCPUs (AMD EPYC).", "r²SCAN+rVV10 single point with band energies, 2 runs (12 atoms, 36 k-points): 17 s (bands at 17 k-points) and 20 s (bands at 22 k-points) on 4 vCPUs (AMD EPYC).", "r²SCAN+rVV10 single point with Berry-phase polarisation, 6 runs (12 atoms, 150 k-points): 11 to 19 s each on 16 vCPUs (AMD EPYC), summing to 97 s.", "r²SCAN+rVV10 single point with Berry-phase polarisation, stopped by an error, 2 runs (12 atoms, 150 k-points): 36 to 47 s each on 16 vCPUs (AMD EPYC).", "Together these used 68 vCPU-minutes."]}}